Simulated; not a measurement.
{"formula": "Ba5SnGe2", "space_group": "I4/mcm", "property": "optical response and colour of a metal", "method": {"name": "r²SCAN", "program": "dft", "known_error": "In our tests on 21 metals, its reflectance near 633 nm missed the measured one by 4 percentage points in the median, but by 19 to 28 in copper, TiN and AuAl₂, and in an earlier test by 38 in VN."}, "notes": ["The spectrum is that of independent particles, without local fields or spin–orbit coupling. The free electrons' damping isn't calculated, but taken as 0.1 eV. The transitions between bands are smeared by 0.1 eV, and their lifetimes, which would smooth peaks and dips, are left out.", "A reflectance is a flat surface's at normal incidence, and the colour is that of its mirror reflection in daylight. They and ε are means over polarisations. The film is free-standing and has that mean ε, and the sunlight is AM1.5G. The sphere is far smaller than the wavelength, and a value for a range is a mean over photon energy."], "caution": "Some of these results are doubtful; see the notes after them.", "values": {"unscreened_plasma_energy_of_free_electrons_eV": null, "polarisation_of_plasmon_and_onset": "none, as they are those of the mean ε", "lowest_plasmon_eV": null, "interband_onset_eV": null, "reflectance_percent": {"450 nm": 37, "550 nm": 46, "633 nm": 43, "650 nm": 43}, "permittivity_at_633_nm": {"ε1": 6.4, "ε2": 14}, "interband_ε2": {"0.5 eV": 5.3, "0.75 eV": 9.1, "1 eV": 11, "1.25 eV": 12, "1.5 eV": 14, "2 eV": 14, "3 eV": 10, "5 eV": 5.3}, "colour_CIELAB": {"L*": 72, "a*": -3, "b*": 7, "C*": 7}, "sunlight_absorbed_by_an_opaque_piece_percent": 58, "daylight_through_a_10_nm_film_percent": 32, "width_of_hyperbolic_range_eV": 0.0, "absorption_of_a_small_sphere_in_water_um2_per_um3": {"400 to 700 nm": 18, "700 to 1350 nm": 4.4}, "mean_interband_ε2_from_800_to_2500_nm": 11}, "structure": {"cell": {"a": 8.736, "c": 16.863}, "sites": [["Ba", "4c", 0, 0, 0], ["Ba", "16l", 0.1805, 0.6805, 0.1367], ["Sn", "4a", 0, 0, 0.25], ["Ge", "8h", 0.3932, 0.8932, 0]], "relaxed_in": "r²SCAN", "starting_structure": "a calculated one from the Alexandria database"}, "ground_state": {"method": "r²SCAN", "program": "dft", "energy_above_hull_meV_per_atom": 0, "magnetic_order": "none"}, "notes_on_the_results": {"notes": ["In this method it is a semimetal, whose few free carriers depend on how the Fermi level is smeared. Their plasma energy comes out about 0.9 eV (1.1 across c and 0.5 along c), which is too rough to count as a value, and the plasmon gets none either.", "Up to 8 eV, the mean ε₂ of the transitions between bands has a local peak of 17 at 1.7 eV. It is already over 1 at 0.3 eV, the lowest energy that is looked at, so no onset is given.", "The absorption of a small sphere of it in water has no strong, clear peak between 0.5 and 5 eV, but rises to 92 μm² per μm³ by 5 eV. The sphere's plasmon needs ε₁ near −3.5 and a small ε₂.", "From 3.81 eV to 4.03 eV, ε₁ is negative for one polarisation and positive for another, and that is the widest of several such stretches. But to count as hyperbolic it has to be larger in size than ε₂ in both, and no such range is 0.05 eV wide. Within that stretch it comes nearest at 3.92 eV, where ε is 0.47 + 8.1i across c and −0.18 + 7.3i along c."]}, "run_times": {"this_property": ["r²SCAN single point with independent-particle optics (16 atoms, 5×5×5 k-mesh, 311 bands, k·p interpolation between the k-points): 3.4 min on 4 vCPUs (AMD EPYC)."]}}